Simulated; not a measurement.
{"formula": "Y6RhBi2", "space_group": "P-62m", "property": "a calculation that gave no result", "of": {"calculation": "magnetocrystalline anisotropy", "settings": {"functional": "r2SCAN", "self-consistent": false}}, "method": {"name": "magnetocrystalline anisotropy, for the crystal as relaxed in r²SCAN+rVV10", "program": "dft"}, "notes": ["The remaining notes are on the crystal's structure and ground state.", "r²SCAN+rVV10 can give a metal moments that are too large, or that the real one lacks, and can choose the wrong order."], "structure": {"cell": {"a": 8.374, "c": 4.142}, "sites": [["Y", "3f", 0.3993, 0, 0], ["Y", "3g", 0.7617, 0, 0.5], ["Rh", "1a", 0, 0, 0], ["Bi", "2d", "1/3", "2/3", 0.5]], "relaxed_in": "r²SCAN+rVV10", "starting_structure": "a calculated one, made by putting other elements into a structure from the Materials Project or the Crystallography Open Database and relaxing it with the learned potential PET-OMat"}, "ground_state": {"method": "r²SCAN+rVV10", "program": "dft", "energy_above_hull_meV_per_atom": 6, "magnetic_order": "ferromagnetic"}, "notes_on_the_results": {"notes": ["The anisotropy is not settled, since the spins' response to spin–orbit coupling could not be solved."]}, "run_times": {"this_calculation": ["r²SCAN single point with force-theorem magnetic anisotropy, stopped by an error (9 atoms, 225 k-points, spin-polarised): 58 s on 16 vCPUs (AMD EPYC)."]}}